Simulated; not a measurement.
{"formula": "Rb3Cu2MgBr9", "space_group": "P-3m1", "property": "relaxed structure and formation energy", "method": {"name": "r²SCAN+rVV10", "program": "dft"}, "notes": ["A learned potential took the relaxation's first steps, and DFT finished it. No distortion of lower symmetry was looked for, except any that an order of spins or orbitals brings, so the crystal may be unstable against one.", "The hull is built from a list of measured and predicted phases of these elements, in the same method. Most of those were relaxed by a learned potential and then loosely by DFT, which in a few left the potential's cell as it was.", "In our tests the cohesive energies of 22 transition metals missed by 0.4 eV per atom on average, and a compound carries its elements' errors in proportion.", "A label such as Rb1 counts that element's sites, in the structure's order.", "The formation energy is relative to bcc Rb, fcc Cu, hcp Mg and solid Br₂.", "Our list of phases has no other structure of this formula, so none was compared.", "Its gap is called direct or indirect in the zone of the magnetic cell, which is twice as large as the crystal's primitive cell and folds its bands.", "Without a U, the gap in r²SCAN+rVV10 of a compound with moments on an open d shell can be several times too narrow.", "r²SCAN+rVV10 can choose the wrong magnetic order, or give one to a crystal that really has none."], "structure": {"cell": {"a": 7.322, "c": 8.982}, "sites": [["Rb", "1a", 0, 0, 0], ["Rb", "2d", "1/3", "2/3", 0.3359], ["Cu", "2d", "1/3", "2/3", 0.84], ["Mg", "1b", 0, 0, 0.5], ["Br", "3e", 0.5, 0, 0], ["Br", "6i", 0.1691, 0.8309, 0.672]], "relaxed_in": "r²SCAN+rVV10", "before_relaxation": {"source": "a calculated one from the Alexandria database", "space_group": "P-3m1", "cell": {"a": 7.453, "c": 9.153}, "sites": [["Rb", "1a", 0, 0, 0], ["Rb", "2d", "1/3", "2/3", 0.3363], ["Cu", "2d", "1/3", "2/3", 0.8395], ["Mg", "1b", 0, 0, 0.5], ["Br", "3e", 0.5, 0, 0], ["Br", "6i", 0.1691, 0.8309, 0.672]]}}, "values": {"formation_energy_eV_per_atom": -1.287, "energy_above_hull_meV_per_atom": 43, "cohesive_energy_eV_per_atom": 3.01, "band_gap_eV": 0.07, "gap_is_direct": false, "least_direct_gap_eV": 0.09, "density_g_per_cm3": 4.49, "volume_Å3_per_atom": 27.8, "magnetic_order": "antiferromagnetic", "kind_of_order_is_decided_in_this_method": true, "net_moment_μB_per_formula_unit": 0.0, "dimensions_of_bonding": 3, "is_polar": false, "nearest_neighbours_Å": {"Cu–Br": 2.56, "Mg–Br": 2.64, "Rb–Br": 3.64}, "neighbours": {"Rb1": "12 Br (6 at 3.64 and 6 at 3.66 Å) [RbBr₁₂ cuboctahedron]", "Rb2": "12 Br (6 at 3.66, 3 at 3.67 and 3 at 3.68 Å) [RbBr₁₂ cuboctahedron]", "Cu": "6 Br (3 at 2.56 and 3 at 2.57 Å) [CuBr₆ octahedron]", "Mg": "6 Br at 2.64 Å [MgBr₆ octahedron]", "Br1": "2 Cu at 2.56 Å (180° apart) and 4 Rb (2 at 3.66 and 2 at 3.68 Å)", "Br2": "1 Cu at 2.57 Å, 1 Mg at 2.64 Å and 4 Rb (1 at 3.64, 2 at 3.66 and 1 at 3.67 Å)"}, "lowest_mixture_of_other_formulas": [{"formula": "RbCuBr3", "space_group": "I4/mcm", "share_of_atoms": 0.667, "formation_energy_eV_per_atom": -1.071, "structure_is_from": "OQMD"}, {"formula": "RbMgBr3", "space_group": "P6_3/mmc", "share_of_atoms": 0.333, "formation_energy_eV_per_atom": -1.848, "structure_is_by_analogy": true}], "energy_above_that_mixture_meV_per_atom": 43}, "notes_on_the_results": {"notes": ["Through its 6 Br, Cu shares corners with 3 Cu (Cu–Br–Cu 180°) and 3 Mg. Through its 6 Br, Mg shares corners with 6 Cu. That count leaves out Rb.", "In its magnetic order, a distortion strains the crystal by up to 1.0% and shifts atoms by up to 0.05 Å, which is averaged out in the structure that is given. Before that averaging, Cu has 6 Br at 2.50 to 2.61 Å."], "on_the_method": {"known_error": "On compounds with a large volume per atom in our tests, it missed measured formation enthalpies by 0.06 eV per atom and volumes by 1.7% on average. Its competing phases and elements may have used any of our builds. Put on one zero, their energies agreed within 0.13 meV per atom in nine of ten, but about one magnetic run in fifty ended in another state."}}, "run_times": {"relaxation_and_ground_state": ["The learned potential PET-MAD, first guess at the structure, which DFT may not use (15 atoms): 11 s on 4 vCPUs (Intel Xeon).", "r²SCAN+rVV10 single point, 2 runs (15 atoms): 15 s (100 k-points, light settings) and 19 s (18 k-points, spin-polarised) on 4 vCPUs (Intel Xeon).", "r²SCAN+rVV10 single point, 13 runs: from 7 s (15 atoms, 144 k-points, light settings) to 2.5 min (30 atoms, 144 k-points, spin-polarised) on 16 vCPUs (Intel Xeon), summing to 7.4 min.", "r²SCAN+rVV10 relaxation, 4 runs: from 13 s (15 atoms, 100 k-points, 5 steps) to 66 s (30 atoms, 48 k-points, spin-polarised, 5 steps) on 16 vCPUs (Intel Xeon), summing to 2.2 min.", "r²SCAN+rVV10 single point with band energies, 3 runs (30 atoms, 144 k-points, spin-polarised): from 1.7 min (bands at 15 k-points) to 5.0 min (bands at 117 k-points) on 16 vCPUs (Intel Xeon), summing to 9.6 min.", "Together these used 5.2 vCPU-hours."]}}